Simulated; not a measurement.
{"fragment": "C2", "formula": "C2", "covered_by": "I*, 3 in the cell, or 3.3 a nm²", "face": "CoAl(110)", "about": "Part of a network of reactions for the thermal atomic layer deposition of CoAl on itself. The slab was cut from the crystal at rev-vdW-DF2's lattice (a = 2.839 Å), and is 6.2 Å thick, with its lowest 50% of atoms held and Al and Co outermost. It's the face that NiAl and RhAl have lowest in rev-vdW-DF2, and its surface energy is 5% above that of CoAl's own lowest, (210), at the middle of the film's range of chemical potentials. In rev-vdW-DF2's tests of this slab with Cl, CO and an adatom, a finer k-mesh than the energies' moved an energy of adsorption by up to 0.02 eV (0.8%), a wider cell (where the site was the same) by 0.006 eV (0.3%), and more held layers by 0.04 eV (1.9%), where the percentages are of those energies' mean size. The clean slab has no moment in rev-vdW-DF2, but r²SCAN+rVV10 has a magnetic state that is 41 meV an atom lower, which isn't used.", "method": "Plane-wave PAW DFT in our DFT code. rev-vdW-DF2 made the structures and vibrations, from starts that learned potentials proposed, and r²SCAN+rVV10, optB88-vdW and RPBE are single points on those structures. optB88-vdW is close kin to rev-vdW-DF2, so their agreement shows little. RPBE has no dispersion, so it binds large fragments too weakly, to the slab and to each other. A star marks what is adsorbed. Energies are electronic, with no zero-point energy unless they say so. PET-MAD ran with D3 dispersion. The slab is Al32Co32, with its lowest 32 atoms held, in a cell of 0.91 nm² by 22.5 Å, with a dipole correction. Its k-mesh is 2×2 shifted for structures and 3×3 shifted for energies, which are extrapolated from a Gaussian smearing of 0.2 eV. Each energy had a search for lower electronic states. rev-vdW-DF2's also tested for a magnet, and the other methods have spin only where it found one. In a bond or a structure the slab's atoms are marked (s) and the layer's (l), and z is from the slab's highest atom under the layer alone. Atoms count as bonded within 1.22 times the sum of their covalent radii plus 0.1 Å, and hollows of different stacking aren't told apart. Wavenumbers are with the slab held still, so by the reduced mass the stretch of a bond to one of its atoms is too low, by up to about half where that atom is much the lighter. The layer is held still too, so the stretch of a heavy atom's bond to one of its light atoms can be several times too low. The layer's copies are spectators, and whatever the equation names is added to them. Every structure has that same count, which stay whole on the slab but are arranged anew, and its energy is taken against the layer alone, as its own search arranged it, which needn't be the lowest way. What is added can squeeze the spectators into the rest of a small cell, which can cost more than on a wide face at this coverage. Only a metal atom that is added, bare or in a complex, may bond to spectators, and not if one of its ligands is their like. Any other bond to one counts as another species, and so as another step. Whether such a layer would form, or last at a process's temperature, isn't tested here.", "the_layer_alone_in_rev-vdW-DF2": {"copies_by_their_bonds": {"I to 2 Al and 2 Co": 3}}, "known_errors": ["Against 9 binding energies of H, O and small molecules on Ru, Rh and Ir, derived from measurements, the mean absolute error was 0.33 eV (29% of the mean size) in rev-vdW-DF2, 0.49 (43%) in r²SCAN+rVV10, 0.33 (29%) in optB88-vdW and 0.29 (25%) in RPBE. In rev-vdW-DF2, all of them were too strong. RPBE's error is mostly that of NH₃ and two alkanes, which it binds too weakly or not at all. In rev-vdW-DF2, 7 differences between them of over 0.2 eV (0.61 on average) were 25% off, and 100% had the right sign. So rev-vdW-DF2 missed our pass mark (0.2 eV and 25%, with differences under 50% off and 85% right in sign). Trends between faces are barely tested. No measured case had a halogen, a precursor or a large ligand, or was on Mo or a compound.", "No measured case had B, Si, P, a bare cluster or a C–C scission, and the error in an energy of formation grows with each atom.", "That check is of clean faces. Among spectators only two values were checked, water's binding among O on Ru and CO's barrier to burning among O on Rh (with 0.44 of a layer, against the measured 0.5), and the mean absolute error was 0.18 eV (20% of the mean size) in rev-vdW-DF2, 0.33 (37%) in r²SCAN+rVV10, 0.18 (21%) in optB88-vdW and 0.27 (30%) in RPBE. These are too few for a pass.", "A lower arrangement may exist. A fragment that is no step's reactant has seldom had such a start.", "Of 161 random states and tops on covered faces, a search twice as long from another seed found one lower by over 0.1 eV for 29 (18%), by 1.12 eV at most, and only a higher one for 25. It found one for 1 of the 2 that had none.", "In 14 random cases with no spin in the narrower cells, VASP's r²SCAN+rVV10 gave the saddles' heights over their two ends within 0.008 eV of this program's on average (1.0% of their mean size), and 0.04 eV at worst."], "search": "The learned potential PET-MAD relaxed 72 starts, and then 32 changes to the lowest. Some were set aside, as it bonded to a spectator (2 starts). Another learned potential relaxed the lowest again. DFT relaxed 2 of the proposed structures.", "reaction": "2 CH4(g) → C2* + 4 H2(g)", "its_energy_eV": {"covered": {"rev-vdW-DF2": 3.33, "r²SCAN+rVV10": 3.56, "optB88-vdW": 3.3, "RPBE": 4.0, "range": "0.70 eV, 20% of their mean size (0.26 eV without RPBE)", "signs": "agree"}, "clean": {"rev-vdW-DF2": 3.45, "r²SCAN+rVV10": 3.76, "optB88-vdW": 3.41, "RPBE": 4.1}}, "rise_from_the_clean_face_eV": {"rev-vdW-DF2": -0.12, "r²SCAN+rVV10": -0.2, "optB88-vdW": -0.11, "RPBE": -0.1, "range": "0.10 eV, 75% of their mean size (0.09 eV without RPBE)", "signs": "agree"}, "in_rev-vdW-DF2": {"bonded": "C to 1 Al and 2 Co (×2)", "bonded_on_the_clean_face": "C to 1 Al and 2 Co (×2)", "bonds_to_the_slab_Å": {"C1–Al(s)": [1.95], "C1–Co(s)": [2.09, 2.09], "C2–Al(s)": [1.95], "C2–Co(s)": [2.09, 2.09]}, "own_bonds_Å": {"C1–C2": 1.31}, "bader_charge_e": -1.72, "bader_charges_e": {"C1": -0.86, "C2": -0.86}, "work_function_eV": {"the_layer_alone": 4.6, "with_it": 4.78}, "wavenumbers_cm-1": "284 308 347 416 505 1576", "to_the_nearest_spectators_Å": ["C2–I(l) 4.46", "C2–I(l) 4.46", "C2–I(l) 5.77"], "structure_Å": "C1 0.00 0.00 1.32; C2 1.07 -0.76 1.32; Al(s) -1.25 0.88 0.11; Co(s) -0.23 -1.46 -0.16; Co(s) 1.30 0.70 -0.16; Al(s) 2.32 -1.64 0.12; I(l) 2.17 -5.01 2.09; I(l) 5.45 -0.38 2.09; I(l) -2.74 -5.02 2.09"}, "doubts": ["Some of these results are doubtful; see the notes after them."], "notes_on_the_results": {"doubts": ["C2* on the clean face had the program's warning on its electronic state: unconfirmed nonmagnetic state."]}, "run_times": ["a search for a fragment's layers with the learned potential PET-MAD (74 atoms): 1,195 s on 16 vCPUs (AMD EPYC).", "anneals by molecular dynamics, and relaxations with a learned potential, and not DFT (67 atoms): 94 s on one shared H100.", "relaxations with a learned potential, and not DFT, 2 runs (67 to 69 atoms): 1 s each on one shared H100.", "rev-vdW-DF2 relaxation of a slab in our DFT code, 6 runs (67 to 69 atoms): 40 to 126 s each on 16 vCPUs (AMD EPYC, Intel Xeon).", "rev-vdW-DF2 single point on a slab in our DFT code, with a search for lower electronic states, 3 runs (67 to 69 atoms): 28 to 292 s each on 16 vCPUs (AMD EPYC, Intel Xeon).", "a search for a fragment's poses with the learned potential PET-MAD (66 atoms): 77 s on 16 vCPUs (AMD EPYC).", "a search for a fragment's poses among spectators with the learned potential PET-MAD (69 atoms): 205 s on 16 vCPUs (AMD EPYC).", "r²SCAN+rVV10 single point on a slab in our DFT code, with a search for lower electronic states, 2 runs (67 to 69 atoms): 106 to 112 s each on 16 vCPUs (AMD EPYC).", "optB88-vdW single point on a slab in our DFT code, with a search for lower electronic states, 2 runs (67 to 69 atoms): 41 to 63 s each on 16 vCPUs (AMD EPYC, Intel Xeon).", "RPBE single point on a slab in our DFT code, with a search for lower electronic states, 2 runs (67 to 69 atoms): 31 to 40 s each on 16 vCPUs (AMD EPYC, Intel Xeon).", "rev-vdW-DF2 force constants of an adsorbate by finite differences in our DFT code (69 atoms): 125 s on 16 vCPUs (AMD EPYC)."]}